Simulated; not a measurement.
{"formula": "RbNaZn2P2", "space_group": "P-3m1", "property": "point defect", "of": {"defect": "Rb vacancy"}, "method": {"name": "r²SCAN supercell at one k-point, searched from several starting structures in PBEsol, corrected for its size, and set against HSE06's band edges", "program": "VASP 6.6.1, with our DFT code for the band edges and the permittivity, and pydefect 0.10.1 for the correction"}, "notes": ["Charges from +1 to −1 were calculated, in a supercell of 54 atoms whose images lie 11.9 Å apart. There, at one mean-value k-point, away from Γ, VASP relaxed five defect structures with PBEsol, and then, with r²SCAN, the best at each charge that the defect held. A relaxation stops, often at its first step in the second functional, once it is predicted to gain under 4 meV more in the first or 8 meV in the second, and that gain is counted. One that runs out of steps may have up to 50 meV left. The size correction (after Kumagai and Oba) uses a static permittivity of 8.8 to 13.1 by axis.", "The remaining notes are on the crystal's structure and ground state.", "The gap in r²SCAN is typically 20 to 30% too narrow, by our tests."], "structure": {"cell": {"a": 4.046, "c": 9.678}, "sites": [["Rb", "1a", 0, 0, 0], ["Na", "1b", 0, 0, 0.5], ["Zn", "2d", "1/3", "2/3", 0.2854], ["P", "2d", "1/3", "2/3", 0.7206]], "relaxed_in": "r²SCAN", "starting_structure": "a calculated one from the Open Quantum Materials Database"}, "values": {"host_band_gap_eV": 1.61, "stable_charges": [0, -1], "transition_levels": [{"charges": "0/-1", "above_valence_band_eV": 0.04, "below_conduction_band_eV": 1.57, "kind": "shallow acceptor"}], "formation_energy_with_fermi_level_at_valence_band_top_eV": {"0": 0.9, "-1": 0.95}, "formation_energy_with_fermi_level_in_mid_gap_eV": 0.14, "growth_for_these_energies": {"favours_the_defect": "most", "chemical_potentials_from_elements_at_0_K_eV": {"Rb": -1.01}, "in_equilibrium_with": ["solid NaZnP (structure by analogy)", "solid ZnP₂ from the Materials Project", "solid RbZn₄P₃ from the Materials Project"]}, "opposite_growth": {"chemical_potentials_from_elements_at_0_K_eV": {"Rb": -0.2}, "in_equilibrium_with": ["solid RbZnP (structure by analogy)", "solid NaZn₁₃ from the Materials Project", "solid Na₁₁Zn₂P₅ (structure by analogy)"], "adds_to_formation_energy_eV": 0.81}}, "ground_state": {"method": "r²SCAN", "program": "our DFT code", "energy_above_hull_meV_per_atom": 0, "magnetic_order": "none"}, "notes_on_the_results": {"notes": ["Aligned by the mean electrostatic potential, HSE06's valence-band top lies 0.30 eV below r²SCAN's, and its conduction-band bottom level with r²SCAN's, whose gap is 1.31 eV with the supercell's settings. Unless it is said below, a deep level stays put while those edges move, so its depth changes by that edge's shift.", "The level (0/−1) is shallow: no deeper state of its hole was found by a search that began in PBEsol, and a hydrogen-like model with a calculated band mass of 0.43 free-electron masses binds it by roughly 0.045 eV.", "At a charge of −1, its 6 nearest P (at first 3.57 Å away) move about 0.1 Å outwards, its 6 nearest Zn (at first 3.62 Å away) move by under 0.05 Å on average, and its 6 nearest Rb (at first 4.05 Å away) move about 0.15 Å inwards.", "With the Fermi level less than 0.66 eV below the conduction-band bottom its energy is below zero, so it would form until it had pushed the Fermi level back."], "on_the_method": {"known_error": "This sort of defect wasn't checked systematically, but donors' levels deeper than 0.1 eV were 0.4 eV from measured ones on average, and anion vacancies' 0.6 eV; formation energies were 0.5 eV off for Schottky and Frenkel pairs, nearly all in halides, and a like calculation of neutral oxygen vacancies was 0.8 eV off."}}, "run_times": {"this_property": ["Our DFT code, r²SCAN single point (6 atoms, 72 k-points): 6 s on 4 vCPUs (Intel Xeon).", "Our DFT code, HSE06 single point with band energies (6 atoms, 144 k-points, bands at 4 k-points): 75 s on 16 vCPUs (Intel Xeon).", "Our DFT code, r²SCAN single point with band energies (6 atoms, 144 k-points, bands at 4 k-points): 6 s on 4 vCPUs (Intel Xeon).", "Our DFT code, r²SCAN DFPT Γ-point phonons, permittivity and Born charges with their ground state (6 atoms, 243 k-points, 576-point k-mesh for the density and further k-points of its own for the field's response): 56 s on 16 vCPUs (Intel Xeon).", "pydefect, finite-size charge corrections, 5 runs: 2 to 3 s each on 4 vCPUs (AMD EPYC), summing to 12 s.", "Its runs, timed or not, include those on the perfect crystal, and any on an element, but not those behind its hull of competing phases."]}}